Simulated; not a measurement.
{"formula": "SrPdZnSb2", "space_group": "P4/nmm", "property": "Mössbauer parameters", "of": {"nucleus": "121Sb"}, "method": {"name": "r²SCAN", "program": "dft", "known_error": "In our tests its isomer shifts missed 16 measured ones by 0.5 mm/s on average, and its quadrupole couplings missed 83 measured ones of various elements, three of them Sb's, by 10% in the median."}, "notes": ["The parameters are for atoms at rest. Velocities are for the γ ray of 37.13 keV. The coupling is eQVzz, for the ground level's tabulated quadrupole moment Q of −543 mb (Stone, IAEA, INDC(NDS)-0833, 2021). A site's number counts its element's sites in the structure's order.", "The isomer shift is against InSb, from the density at the nucleus by a straight line that is fitted to the measured shifts of 16 sites. In our tests that line put InSb itself at +0.47 mm/s, and not at zero. How well it ranks similar crystals hasn't been tested.", "Spin–orbit coupling is left out, which can move the gradients at and beside Sb. In our tests it moved some heavy elements' by next to nothing, and Bi's in Bi₂Se₃ by over half."], "structure": {"origin_choice": 2, "cell": {"a": 4.633, "c": 11.296}, "sites": [["Sr", "2c", 0.25, 0.25, 0.2577], ["Pd", "2c", 0.25, 0.25, 0.6298], ["Zn", "2a", 0.75, 0.25, 0], ["Sb", "2b", 0.75, 0.25, 0.5], ["Sb", "2c", 0.25, 0.25, 0.8664]], "relaxed_in": "r²SCAN", "starting_structure": "a calculated one from the Open Quantum Materials Database"}, "values": {"sites": {"Sb1": {"isomer_shift_mm_per_s": -0.77, "quadrupole_coupling_mm_per_s": 10.95, "Vzz_1e21_V_per_m2": -25.0, "asymmetry": 0, "Vzz_axis": "along c"}, "Sb2": {"isomer_shift_mm_per_s": 1.33, "quadrupole_coupling_mm_per_s": 2.51, "Vzz_1e21_V_per_m2": -5.73, "asymmetry": 0, "Vzz_axis": "along c (towards a neighbouring Pd)"}}, "mean_isomer_shift_mm_per_s": 0.28}, "ground_state": {"method": "r²SCAN", "program": "dft", "energy_above_hull_meV_per_atom": 43, "magnetic_order": "none"}, "notes_on_the_results": {"notes": ["By Löwdin's projections, Sb1's valence shell holds 1.62 s and 3.40 p electrons, of which the p orbital along the axis of Vzz holds 1.33 electrons, and the two across it 1.04 each on average; Sb2's valence shell holds 1.62 s and 4.25 p electrons, of which the p orbital along the axis of Vzz holds 1.43 electrons, and the two across it 1.41 each on average. These counts move charge from anions to cations, so they compare only between sites with like neighbours, and to about 0.03 electron. In our tests such counts followed large changes of a gradient, but not always those of about 10%. In a few test crystals an s electron was worth about −19 mm/s of shift, and a p electron +1."]}, "run_times": {"this_property": ["r²SCAN single point with electric field gradients, 2 runs (10 atoms): 12 s (768 k-points) and 19 s (1,620 k-points) on 16 vCPUs (AMD EPYC).", "r²SCAN single point (10 atoms, 384 k-points): 29 s on 4 vCPUs (AMD EPYC).", "Together these used 10 vCPU-minutes."]}}